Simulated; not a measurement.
{"formula": "NiAlAtO6", "space_group": "P4_2nm", "property": "effective masses", "method": {"name": "r²SCAN+U without spin–orbit coupling or phonons, as the bare bands' conductivity masses, averaged over each edge's carriers at 300 K", "program": "The DFT code and BoltzTraP2 26.3.1"}, "notes": ["A carrier's mass is the harmonic mean over directions.", "The distance to the next band is the least at one k-point, among the states within 0.1 eV of the edge.", "The masses are averaged over magnetic domains.", "Spin–orbit coupling on its heavy atoms can change the masses markedly.", "The moments are held in their order, which a real crystal may have lost at 300 K. Another order, even of nearly the same energy, can halve or double a heavy mass.", "These masses can depend strongly on the U, and with the same U two codes differed by a quarter in one of our tests. Real carriers in such a crystal may hop as small polarons, which are left out.", "The remaining notes are on the crystal's structure and ground state.", "Nearly all the compounds of At from which the hull is built are copies of like elements' compounds, so a missing competing phase is likelier than usual.", "Spin–orbit coupling, left out unless a result names it, is strong in At. In our r²SCAN tests it raised four astatides' formation energies by 0.2 eV per At atom, lowered KAtF₄'s by as much, and narrowed the astatides' gaps by up to 0.9 eV.", "In our tests on oxides of divalent Mn or Ni, the gap in r²SCAN with a U was mostly too narrow, by up to 1.8 eV.", "r²SCAN+U can choose the wrong magnetic order, or give one to a crystal that really has none."], "caution": "Some of these results are doubtful; see the notes after them.", "structure": {"cell": {"a": 4.611, "c": 9.096}, "sites": [["Ni", "2a", 0, 0, 0], ["Al", "2a", 0, 0, 0.3305], ["At", "2a", 0, 0, 0.6668], ["O", "4c", 0.1909, 0.1909, 0.4928], ["O", "4c", 0.2046, 0.2046, 0.8319], ["O", "4c", 0.1911, 0.1911, 0.174]], "relaxed_in": "r²SCAN+U (U = 2.4 eV on Ni)", "starting_structure": "a guess, made by putting other elements into another crystal's structure, with its cell estimated from like compounds, by learned potentials and a fit to DFT's volumes"}, "values": {"electron_mass_mₑ": 0.33, "electron_masses_by_direction_mₑ": {"in the ab plane": 0.34, "along c": 0.31}, "electron_density_of_states_mass_mₑ": 0.31, "effective_density_of_conduction_states_at_300_K_per_cm3": 4.4e+18, "distance_to_the_next_conduction_band_of_its_spin_eV": 0.93, "hole_mass_mₑ": 11, "hole_masses_by_direction_mₑ": {"in the ab plane": 13, "along c": 7.6}, "hole_density_of_states_mass_mₑ": 12, "effective_density_of_valence_states_at_300_K_per_cm3": 1e+21, "distance_to_the_next_valence_band_of_its_spin_eV": 0.0}, "ground_state": {"method": "r²SCAN+U", "program": "dft", "energy_above_hull_meV_per_atom": 95, "magnetic_order": "antiferromagnetic"}, "notes_on_the_results": {"notes": ["HSE06 puts a band edge in another valley, so the masses may differ from these.", "The gap of these bands, 0.19 eV, is well under HSE06's, 1.03, but HSE06 can overstate the gaps of such compounds, so either may be the nearer.", "The real crystal may be a metal, without these band edges.", "The magnetic cell is twice as large as the crystal's primitive cell. That folds the bands, so the next band can be the same one, brought from another wavevector.", "The remaining notes are on the crystal's structure and ground state.", "The ground state's band edges weren't searched for again with spin–orbit coupling, so its gap with that may be too wide."], "on_the_method": {"known_error": "We have no test on magnets or on bands as narrow as its holes', whose masses depend strongly on the functional and the U, and whose real carriers often hop as small polarons."}}, "run_times": {"this_property": ["r²SCAN+U single point with band energies, 6 runs (36 atoms, 96 k-points, spin-polarised): from 5.2 min (bands at 51 k-points) to 16 min (bands at 284 k-points) on 16 vCPUs (Intel Xeon), summing to 62 min.", "BoltzTraP2, band interpolation and Boltzmann transport (36 atoms, 18 bands, 533 irreducible k-points): 24 s on 4 vCPUs (Intel Xeon).", "Together these used 16 vCPU-hours."]}}